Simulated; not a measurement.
{"formula": "Ni2ZnAl", "space_group": "Fm-3m", "property": "orbital make-up of the electronic states", "method": {"name": "r²SCAN, with Löwdin's projections of the states", "program": "our DFT code", "known_error": "In our tests on 61 crystals, our DFT code and VASP agreed within 0.05 eV on a centre and 1 point on a share nine times in ten, but another choice of orbitals often changes a share by 10 to 60% of itself, and typically moves a centre by 0.1 eV, or by 0.3 for an early metal's d and 0.7 for a metal's p."}, "notes": ["Our DFT code projects the states on free atoms' orbitals, made orthogonal by Löwdin's method, and our own script averages over energy, so counts and shares are approximate.", "A shell's centre is the mean energy of the middle 80% of its filled states, over all its element's atoms, and its marks are the means around their 10% and 90% points. Its count includes its share of the bonds, so a formally empty shell has one too.", "In our tests against measurement (in arXiv:1505.05245 and arXiv:2007.11150), r²SCAN put the d states of Zn and Cd 1.6 to 3.2 eV too high.", "Energies are from the Fermi level, and states are counted down to −12 eV, or −17 for Zn 3d and Al 3p. A shell may have gaps between its marks, so its centre is a mean and needn't be a level. Weight in a distant band can pull a mark far out, and the centre too.", "Densities of states are of both spins, and are converged to about 5%, except beside narrow peaks and in dips. Those at the Fermi level are averaged over about 0.1 eV, so beside a steep edge they take in its tail.", "The rest of the states lies in shells that aren't named, such as most elements' outer s, or in no orbital, as between the atoms. Most metals' empty p shells aren't projected on, so their neighbours' counts and shares take in part of that weight."], "caution": "The crystal's structure or ground state is in some doubt; see the notes after the results.", "structure": {"cell": {"a": 5.712}, "sites": [["Ni", "8c", 0.25, 0.25, 0.25], ["Zn", "4a", 0, 0, 0], ["Al", "4b", 0.5, 0.5, 0.5]], "relaxed_in": "r²SCAN", "starting_structure": "a calculated one from the Alexandria database"}, "values": {"filled_shells": {"Ni 3d": {"electrons_per_atom": 9.0, "centre_eV": -2.11, "lower_mark_eV": -3.7, "upper_mark_eV": -1.0}, "Zn 3d": {"electrons_per_atom": 9.9, "centre_eV": -7.61, "lower_mark_eV": -7.9, "upper_mark_eV": -6.9}, "Al 3p": {"electrons_per_atom": 2.8, "centre_eV": -4.24, "lower_mark_eV": -8.1, "upper_mark_eV": -1.2}}, "states_at_the_fermi_level_per_eV_per_atom": 0.5, "mean_states_per_eV_per_atom_in_ranges_from_the_fermi_level": {"−1.5 to 0 eV": 0.79, "−0.3 to 0 eV": 0.65, "0 to 0.3 eV": 0.44, "0 to 1.5 eV": 0.31}, "shares_at_the_fermi_level_percent": {"Ni 3d": 63, "Al 3p": 19, "Zn 3d": 1, "the rest": 17}, "states_at_the_fermi_level_per_eV_per_atom_of_its_element": {"Ni 3d": 0.62, "Zn 3d": 0.013, "Al 3p": 0.39}}, "ground_state": {"method": "r²SCAN", "program": "our DFT code", "energy_above_hull_meV_per_atom": 7, "magnetic_order": "none"}, "notes_on_the_results": {"notes": ["Within 1.5 eV of the Fermi level the density of states, per eV and atom and averaged over about 0.1 eV, is highest (2.74) at the lower end of that range. Within 1.5 eV of the Fermi level it is lowest (0.21) at the upper end of that range.", "The remaining notes are on the crystal's structure and ground state.", "Another structure of this formula, one from Alexandria in space group P4/mmm, lies 7 meV per atom below the crystal."]}, "run_times": {"this_property": ["Our DFT code, r²SCAN single point with density of states (4 atoms, 11×11×11 k-mesh, 20×20×20 k-mesh for the density of states): 13 s on 4 vCPUs (Intel Xeon)."]}}